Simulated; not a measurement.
{"formula": "Ca2Rh3P2", "space_group": "C2/m", "property": "relaxed structure and formation energy", "method": {"name": "r²SCAN", "program": "dft", "known_error": "On compounds other than oxides and halides in our tests, it missed measured formation enthalpies by 0.06 eV per atom and volumes by 1.6% on average. Its competing phases and elements may have used any of our builds. Put on one zero, their energies agreed within 0.13 meV per atom in nine of ten, but about one magnetic run in fifty ended in another state."}, "notes": ["A learned potential took the relaxation's first steps, and DFT finished it. No distortion of lower symmetry was looked for, except any that an order of spins or orbitals brings, so the crystal may be unstable against one.", "The hull is built from a list of measured and predicted phases of these elements, in the same method. Most of those were relaxed by a learned potential and then loosely by DFT, which in a few left the potential's cell as it was.", "In our tests the cohesive energies of 22 transition metals missed by 0.4 eV per atom on average, and a compound carries its elements' errors in proportion.", "The states at the Fermi level are averaged over about 0.1 eV.", "A label such as Rh1 counts that element's sites, in the structure's order.", "The formation energy is relative to fcc Ca, fcc Rh and black P (measured enthalpies usually start from red P or else from white P, which lies higher).", "Our list of phases has no other structure of this formula, so none was compared."], "values": {"formation_energy_eV_per_atom": -0.922, "energy_above_hull_meV_per_atom": 103, "cohesive_energy_eV_per_atom": 4.82, "band_gap_eV": 0.0, "states_at_fermi_level_per_eV_per_atom": 0.54, "unenhanced_sommerfeld_coefficient_mJ_per_K2_per_mol_of_atoms": 1.27, "density_g_per_cm3": 6.12, "volume_Å3_per_atom": 17.47, "magnetic_order": "none", "dimensions_of_bonding": 3, "is_polar": false, "nearest_neighbours_Å": {"Rh–P": 2.31, "Ca–P": 2.88}, "neighbours": {"Ca": "4 P (1 at 2.88, 2 at 2.97 and 1 at 3.16 Å) and 7 Rh at 3.09 to 3.21 Å", "Rh1": "4 P at 2.51 Å, 2 Rh at 2.73 Å and 4 Ca at 3.10 Å", "Rh2": "3 P (2 at 2.31 and 1 at 2.47 Å) and 3 Rh (1 at 2.73 and 2 at 2.74 Å)", "P": "5 Rh (2 at 2.31, 1 at 2.47 and 2 at 2.51 Å) and 4 Ca (1 at 2.88, 2 at 2.97 and 1 at 3.16 Å)"}, "shortest_distances_of_other_pairs_Å": {"Ca–Ca": 3.62}, "lowest_mixture_of_other_formulas": [{"formula": "CaRhP", "space_group": "P2_13", "share_of_atoms": 0.612, "formation_energy_eV_per_atom": -1.158, "structure_is_from": "OQMD"}, {"formula": "Ca5Rh19P12", "space_group": "P-62m", "share_of_atoms": 0.245, "formation_energy_eV_per_atom": -1.03, "structure_is_from": "the Materials Project"}, {"formula": "CaRh2", "space_group": "P6_3/mmc", "share_of_atoms": 0.143, "formation_energy_eV_per_atom": -0.448, "structure_is_by_analogy": true}], "energy_above_that_mixture_meV_per_atom": 103}, "structure": {"cell": {"a": 10.427, "b": 3.685, "c": 7.013, "beta": 114.84}, "sites": [["Ca", "4i", 0.3691, 0, 0.2277], ["Rh", "2a", 0, 0, 0], ["Rh", "4i", 0.1429, 0, 0.4272], ["P", "4i", 0.3531, 0, 0.7681]], "relaxed_in": "r²SCAN", "before_relaxation": {"source": "a calculated one from the Alexandria database", "space_group": "C2/m", "cell": {"a": 10.446, "b": 3.699, "c": 7.075, "beta": 115.14}, "sites": [["Ca", "4i", 0.3683, 0, 0.2269], ["Rh", "2a", 0, 0, 0], ["Rh", "4i", 0.1402, 0, 0.4295], ["P", "4i", 0.3532, 0, 0.7689]]}}, "notes_on_the_results": {"notes": ["Through its 4 P, Ca shares edges with 3 Ca and 4 Rh, and corners with 6 Ca (Ca–P–Ca 77 to 142°) and 12 Rh. Through its 4 P, Rh1 shares edges with 6 Ca and 4 Rh, and corners with 4 Ca and 8 Rh (Rh–P–Rh 133 to 144°). Through its 3 P, Rh2 shares edges with 1 Ca and 3 Rh, and corners with 10 Ca and 6 Rh (Rh–P–Rh 106 to 144°).", "No lower state came from starting with parallel or opposed spins."]}, "run_times": {"relaxation_and_ground_state": ["The learned potential PET-MAD, first guess at the structure, which DFT may not use (7 atoms): 12 s on 4 vCPUs (AMD EPYC).", "r²SCAN single point, 9 runs (7 atoms): from 7 s (288 k-points, light settings) to 25 s (288 k-points, spin-polarised, light settings) on 4 vCPUs (Intel Xeon), summing to 2.3 min.", "r²SCAN single point, 4 runs: from 12 s (7 atoms, 756 k-points) to 23 s (14 atoms, 144 k-points, spin-polarised, light settings) on 16 vCPUs (Intel Xeon), summing to 65 s.", "r²SCAN relaxation (7 atoms, 300 k-points, 6 steps): 14 s on 16 vCPUs (Intel Xeon).", "r²SCAN single point with band energies (7 atoms, 432 k-points, bands at 482 k-points): 7 s on 16 vCPUs (AMD EPYC).", "Together these used 33 vCPU-minutes."]}}